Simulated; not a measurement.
{"formula": "Eu2SiO4", "space_group": "P2_1/c", "property": "band gap", "method": {"name": "HSE06, without phonons or spin–orbit coupling", "program": "our DFT code", "known_error": "In our tests on three rock-salt chalcogenides of divalent europium, HSE06's gap was 1 to 1.5 eV narrower than the measured one, and we have no test on its other compounds."}, "notes": ["With divalent europium this gap depends on the code: VASP's is usually about 0.3 eV narrower than our DFT code's.", "HSE06 with spin–orbit coupling isn't set up here for magnets.", "The remaining notes are on the crystal's structure and ground state.", "r²SCAN can make the volume of a compound of divalent Eu 5% too small.", "r²SCAN puts europium's filled 4f states too high, so the real gap may be much wider than r²SCAN's.", "r²SCAN can choose the wrong magnetic order, or give one to a crystal that really has none."], "values": {"band_gap_eV": 2.47, "gap_type": "direct", "valence_top_at": "Γ", "conduction_bottom_at": "Γ", "least_direct_gap_eV": 2.47, "band_gap_with_spin_orbit_eV": null}, "measured": ["Measured: band gap 2.5 eV (295 K, optical absorption edge)."], "structure": {"cell": {"a": 5.655, "b": 7.073, "c": 10.918, "beta": 117.53}, "sites": [["Eu", "4e", 0.0248, -0.0001, 0.3023], ["Eu", "4e", 0.3104, 0.6575, 0.5761], ["Si", "4e", 0.3401, 0.2205, 0.5816], ["O", "4e", 0.1498, 0.176, 0.1385], ["O", "4e", 0.2516, 0.1832, 0.9289], ["O", "4e", 0.2872, 0.5051, 0.0689], ["O", "4e", 0.3453, 0.7351, 0.3187]], "relaxed_in": "r²SCAN", "starting_structure": "a calculated one from the Materials Project"}, "ground_state": {"method": "r²SCAN", "program": "our DFT code", "energy_above_hull_meV_per_atom": 0, "band_gap_eV": 0.56, "magnetic_order": "ferromagnetic"}, "notes_on_the_results": {"notes": ["Both edges belong to the majority spin."]}, "run_times": {"this_property": ["Our DFT code, HSE06 single point with band energies (28 atoms, 24 k-points, bands at 5 k-points, spin-polarised): 1.8 min on 16 vCPUs (AMD EPYC)."]}}